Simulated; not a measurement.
{"formula": "HfMo2", "space_group": "Fd-3m", "property": "surface energy and work function", "of": {"face": "(1 1 1)", "terminations": ["half a plane of Hf, with Mo at 0.54 Å beneath it as cut", "half a plane of Hf, with 3 Mo at 1.63 Å beneath it as cut"]}, "method": {"name": "r²SCAN on a slab", "program": "dft", "known_error": "In our r²SCAN tests, work functions were 0.2 eV too low on average and up to 0.7 (37 faces of 16 crystals), and five elements' mean surface energies within 21% of measurement; compounds' are untested."}, "notes": ["The surface stress is rough: in our test on one face of a metal, it went from 0.8 to 1.9 N/m with the mesh and the thickness.", "The cut leaves half of one plane on each side, and a face that ends in a whole plane can have very different values.", "The cut breaks 36.5 Hf–Mo (3.13 Å), 12.2 Mo–Mo (2.67 Å) and 8.1 Hf–Hf (3.27 Å) bonds per nm², for the two new faces together.", "The slab's two sides differ, so its energy and stress are their means, and any pair of numbers is in the order of the terminations.", "The slab is bare and stoichiometric. A learned potential (PET-OMat) chose its cut and starting positions, from which r²SCAN relaxed it, with its middle held. A reconstruction may have been missed, and no other thickness was tried.", "The values leave out spin–orbit coupling."], "structure": {"origin_choice": 2, "cell": {"a": 7.551}, "sites": [["Hf", "8a", 0.125, 0.125, 0.125], ["Mo", "16d", 0.5, 0.5, 0.5]], "relaxed_in": "r²SCAN", "starting_structure": "a measured one from the Crystallography Open Database", "slab": {"atoms": 48, "thickness_A": 17.4, "surface_cell": {"a": 5.34, "b": 9.25, "gamma": 90.0}}}, "values": {"mean_surface_energy_J_per_m2": 3.04, "work_function_eV": [3.55, 3.76], "mean_tensile_surface_stress_averaged_over_directions_N_per_m": 2.0, "outer_atoms_move_out_from_slab_middle_A": [{"Hf": -0.23}, {"Hf": -0.32}]}, "ground_state": {"method": "r²SCAN", "program": "dft", "energy_above_hull_meV_per_atom": 0, "magnetic_order": "none"}, "notes_on_the_results": {"notes": ["Another cut of this face gives 3.02 J/m², as the mean of its two sides.", "Another cut of this face gives 3.1 J/m²."]}, "run_times": {"this_property": ["The learned potential PET-OMat, first guess at the structure, which DFT may not use (6 atoms): 14 s on 4 vCPUs (Intel Xeon).", "The learned potential PET-OMat, screening and relaxations of candidate slabs, 3 runs (at most 112 atoms): from 30 s (1 face) to 2.0 min (7 faces) on 16 vCPUs, summing to 3.1 min.", "r²SCAN relaxation in a fixed cell, 2 runs (cell with vacuum, 6 steps): 6 s (30 atoms, 28 k-points) and 7 s (60 atoms, 16 k-points) on one H100 GPU.", "r²SCAN relaxation in a fixed cell, 5 runs (cell with vacuum): from 45 s (24 atoms, 49 k-points, 6 steps) to 3.7 min (48 atoms, 28 k-points, 6 steps) on 16 vCPUs (AMD EPYC), summing to 9.1 min.", "r²SCAN single point, 5 runs: from 49 s (6 atoms, 1,815 k-points) to 6.1 min (30 atoms, 66 k-points, cell with vacuum) on 4 vCPUs, summing to 13 min.", "r²SCAN single point, 2 runs: 6 s (12 atoms, 1,044 k-points) and 6 s (60 atoms, 36 k-points, cell with vacuum) on one H100 GPU.", "r²SCAN single point, 6 runs: from 38 s (24 atoms, 121 k-points, cell with vacuum) to 3.5 min (48 atoms, 66 k-points, cell with vacuum) on 16 vCPUs (AMD EPYC), summing to 9.1 min.", "Together these used 6.6 vCPU-hours and 25 s of an H100.", "These runs were for 7 cuts of its faces together."]}}